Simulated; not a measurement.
{"formula": "MgPt6In", "space_group": "P4/mmm", "property": "relaxed structure and formation energy", "method": {"name": "r²SCAN", "program": "our DFT code", "known_error": "On alloys and other crystals with few anions or none in our tests, it missed measured formation enthalpies by 0.05 eV per atom and volumes by 1.5% on average. Its competing phases and elements may have used any of our builds. Put on one zero, their energies agreed within 0.13 meV per atom in nine of ten, but about one magnetic run in fifty ended in another state."}, "notes": ["A learned potential took the relaxation's first steps, and DFT finished it. No distortion of lower symmetry was looked for, except any that an order of spins or orbitals brings, so the crystal may be unstable against one.", "The values with spin–orbit coupling rest on a further run, with no atom moved. All the others leave it out. In our tests on six compounds, our DFT code and VASP differed by 0.01 eV per atom on average in the coupling's effect on the formation energy.", "The hull is built from a list of measured and predicted phases of these elements, in the same method. Most of those were relaxed by a learned potential and then loosely by DFT, which in a few left the potential's cell as it was.", "In our tests the cohesive energies of 22 transition metals missed by 0.4 eV per atom on average, and a compound carries its elements' errors in proportion.", "The states at the Fermi level are averaged over about 0.1 eV.", "A label such as Pt1 counts that element's sites, in the structure's order.", "The formation energy is relative to hcp Mg, fcc Pt and tetragonal In.", "Our list of phases has no other structure of this formula, so none was compared."], "structure": {"cell": {"a": 3.966, "c": 7.967}, "sites": [["Mg", "1a", 0, 0, 0], ["Pt", "1c", 0.5, 0.5, 0], ["Pt", "1d", 0.5, 0.5, 0.5], ["Pt", "4i", 0, 0.5, 0.2433], ["In", "1b", 0, 0, 0.5]], "relaxed_in": "r²SCAN", "before_relaxation": {"source": "a calculated one from the Alexandria database", "space_group": "P4/mmm", "cell": {"a": 4, "c": 8.027}, "sites": [["Mg", "1a", 0, 0, 0], ["Pt", "1c", 0.5, 0.5, 0], ["Pt", "1d", 0.5, 0.5, 0.5], ["Pt", "4i", 0, 0.5, 0.2432], ["In", "1b", 0, 0, 0.5]]}}, "values": {"formation_energy_eV_per_atom": -0.527, "energy_above_hull_meV_per_atom": 2, "cohesive_energy_eV_per_atom": 5.3, "band_gap_eV": 0.0, "states_at_fermi_level_per_eV_per_atom": 0.78, "unenhanced_sommerfeld_coefficient_mJ_per_K2_per_mol_of_atoms": 1.83, "density_g_per_cm3": 17.35, "volume_Å3_per_atom": 15.66, "magnetic_order": "none", "formation_energy_with_spin_orbit_eV_per_atom": -0.496, "band_gap_with_spin_orbit_eV": 0.0, "states_at_fermi_level_with_spin_orbit_per_eV_per_atom": 0.78, "dimensions_of_bonding": 3, "is_polar": false, "nearest_neighbours_Å": {"Mg–Pt": 2.77, "Pt–Pt": 2.77, "Pt–In": 2.8}, "neighbours": {"Mg": "12 Pt (8 at 2.77 and 4 at 2.80 Å) [cuboctahedron]", "Pt1": "8 Pt at 2.77 Å and 4 Mg at 2.80 Å [cuboctahedron]", "Pt2": "4 In at 2.80 Å and 8 Pt at 2.85 Å [cuboctahedron]", "Pt3": "2 Mg at 2.77 Å, 8 Pt (2 at 2.77, 4 at 2.80 and 2 at 2.85 Å) and 2 In at 2.85 Å [cuboctahedron]", "In": "12 Pt (4 at 2.80 and 8 at 2.85 Å) [cuboctahedron]"}, "shortest_distances_of_other_pairs_Å": {"Mg–Mg": 3.97, "In–In": 3.97, "Mg–In": 3.98}, "lowest_mixture_of_other_formulas": [{"formula": "Pt3In", "space_group": "Pm-3m", "share_of_atoms": 0.5, "formation_energy_eV_per_atom": -0.433, "structure_is_from": "the Materials Project"}, {"formula": "MgPt3", "space_group": "Pm-3m", "share_of_atoms": 0.5, "formation_energy_eV_per_atom": -0.625, "structure_is_from": "the Materials Project"}], "energy_above_that_mixture_meV_per_atom": 2}, "notes_on_the_results": {"notes": ["The relaxed crystal is itself among the listed phases, one from Alexandria.", "No lower state came from starting with parallel or opposed spins."]}, "run_times": {"relaxation_and_ground_state": ["The learned potential PET-MAD, first guess at the structure, which DFT may not use (8 atoms): 11 s on 4 vCPUs (AMD EPYC).", "Our DFT code, r²SCAN single point, 11 runs (8 atoms): from 8 s to 18 s (both of those: 294 k-points, spin-polarised, light settings) on 4 vCPUs (AMD EPYC), summing to 2.2 min.", "Our DFT code, r²SCAN relaxation (8 atoms, 294 k-points, 4 steps): 13 s on 4 vCPUs (AMD EPYC).", "Our DFT code, r²SCAN single point with band energies (8 atoms, 384 k-points, bands at 178 k-points): 17 s on 4 vCPUs (AMD EPYC).", "Our DFT code, r²SCAN single point with density of states (8 atoms, 144 k-points, 1,152-point k-mesh for the density of states): 18 s on 4 vCPUs (AMD EPYC).", "Our DFT code, r²SCAN+SOC single point with density of states (8 atoms, 144 k-points, 1,152-point k-mesh for the density of states): 15 s on 16 vCPUs (AMD EPYC).", "Together these used 17 vCPU-minutes."]}}